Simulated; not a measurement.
{"step": "Ti(CH3)2(Cp)* → Ti(CH3)(Cp)* + CH3*", "abbreviations": {"Cp": "cyclopentadienyl, C5H5"}, "face": "C49-TiSi₂(021)", "about": "Part of a network of reactions for the thermal atomic layer deposition of TiSi2 on itself. The slab was cut from the crystal at rev-vdW-DF2's lattice (a = 3.537, b = 13.585, c = 3.572 Å), and is 8.6 Å thick, with its lowest 56% of atoms held and Si outermost. In rev-vdW-DF2 it had the lowest surface energy, by only 0.1%, of 34 endings of 9 low-index faces that aren't polar, each in its smallest cell, at chemical potentials midway between those of the film's equilibria with its two neighbouring solids. In rev-vdW-DF2's tests of this slab with Cl, CO and an adatom, a finer k-mesh than the energies' moved an energy of adsorption by up to 0.010 eV (0.7%), a wider cell (where the site was the same) by 0.01 eV (0.8%), and more held layers by 0.04 eV (3.3%), where the percentages are of those energies' mean size. By rev-vdW-DF2's static energies this ending would take up more Si even at the film's Si-poor limit, so a lone fragment here binds to a face that would probably be partly covered. The solid TiSi2 of a cycle's reactions is the usual form, against which this one's static energy is -0.015 eV an atom in rev-vdW-DF2. The film is taken to be this form of the crystal, though it may grow in another, or be amorphous.", "method": "Plane-wave PAW DFT in our DFT code. rev-vdW-DF2 made the structures and vibrations, from starts that learned potentials proposed, and r²SCAN+rVV10, optB88-vdW and RPBE are single points on those structures. optB88-vdW is close kin to rev-vdW-DF2, so their agreement shows little, and RPBE has no dispersion, so it binds large fragments too weakly. A star marks what is adsorbed. Each fragment is alone in its cell on a clean face, where a film that grows is crowded and rough. Energies are electronic, with no zero-point energy unless they say so. The slab is Ti30Si60, with its lowest 50 atoms held, in a cell of 1.36 nm² by 27.5 Å, with a dipole correction. Its k-mesh is 2×2 shifted for structures and 3×3 for energies, which are extrapolated from a Gaussian smearing of 0.2 eV. Each energy had a search for lower electronic states. rev-vdW-DF2's also tested for a magnet, and the other methods have spin only where it found one. Wavenumbers are with the slab held still, so by the reduced mass the stretch of a bond to one of its atoms is too low, by up to about half where that atom is much the lighter. Reactants and products are each at their lowest found, and apart, from runs that aren't among those timed here. Atoms count as bonded within 1.22 times the sum of their covalent radii plus 0.1 Å, and hollows of different stacking aren't told apart.", "search": "The learned potential PET-MAD began 18 scans and 40 guesses with the bonds half made, and refined the lowest, which it also tried at 24 other places. Another learned potential climbed from 32 copies of the lowest tops. DFT tried 4 of the lowest paths, and a lower one may exist. Moves between sites and conformers are taken to be faster than the step. One calculator jumped between all these structures, which is the likely cause of any warning on its trajectory's energy.", "known_errors": ["Against 15 barriers of small molecules on Ru, Rh, Ir and NiAl, derived from measurements (three are those of functionals that match molecular beams, one of them RPBE), the mean absolute error was 0.41 eV (46% of the mean size) in rev-vdW-DF2, 0.50 (55%) in r²SCAN+rVV10, 0.35 (39%) in optB88-vdW and 0.16 (18%) in RPBE. On average rev-vdW-DF2 put the 7 from the gas 0.56 eV (77%) too low, the 5 splittings on the surface 0.29 eV (31%) too low and the 3 recombinations 0.28 eV (22%) too high. In rev-vdW-DF2, 29 differences between them of over 0.2 eV (0.87 on average) were 58% off, and 86% had the right sign. So rev-vdW-DF2 missed our pass mark (0.2 eV and 25%, with differences under 50% off and 85% right in sign). RPBE met it. Trends between faces are barely tested. No measured case had a halogen, a precursor or a large ligand, or was on Mo or a silicide.", "In all 26 whole reactions that were checked against tabulated enthalpies (of metal halides, carbonyls and RuO₄), all four methods put the way from the gaseous precursor to the film too far uphill, by a mean 1.6 to 1.9 eV a molecule (47% to 57% of the mean size). Their spread doesn't show this error, and how it's shared among the steps is unknown.", "A random 162 steps were searched again on PET-MAD alone, about three times as hard and from another seed. In rev-vdW-DF2 its top was over 0.1 eV lower (about 14% of a typical barrier) in 24, and that much higher in 11. Only 10 of the lower ones were converged saddles that lead to the products, and those were at most 0.5 eV lower.", "As a test of the program alone, VASP made r²SCAN+rVV10 single points on the same structures for 1099 steps of smaller fragments without spin. Its barriers differed from our DFT code's by a mean 0.004 eV (0.6% of their mean size), and by at most 0.03."], "outcome": "The top is a saddle that was converged on DFT's forces, with a negative curvature along its mode. DFT relaxations from its two sides gave the structures before and after it. Those could stop at 0.05 eV/Å, so either may be a shelf and no true minimum.", "top_above_the_reactants_eV": {"rev-vdW-DF2": 0.6, "r²SCAN+rVV10": 0.73, "optB88-vdW": 0.61, "RPBE": 0.5, "range": "0.23 eV, 38% of their mean size (0.13 eV without RPBE)"}, "reaction_energy_eV": {"rev-vdW-DF2": -1.31, "r²SCAN+rVV10": -1.38, "optB88-vdW": -1.2, "RPBE": -1.14, "range": "0.24 eV, 19% of their mean size (0.18 eV without RPBE)", "signs": "agree"}, "rates": {"about": "By transition-state theory, at kT/h over the highest in free energy of the top and the two sides, with no tunnelling, diffusion or count of equivalent paths. Where two fragments meet, a constant is per site, and is to be multiplied by both coverages. The adsorbate's atoms vibrate harmonically on a rigid slab, with imaginary modes and those under 50 cm⁻¹ raised to that, which understates the entropy of what is loosely bound.", "°C": [200, 300, 400], "forward": {"rev-vdW-DF2_zero_point_change_to_the_top_eV": 0.04, "rev-vdW-DF2_prefactor_over_the_top_at_300_°C_per_s": "2.4e+12", "log10_rate_constant_per_s": {"rev-vdW-DF2": [5.5, 6.7, 7.5], "r²SCAN+rVV10": [4.1, 5.6, 6.6], "optB88-vdW": [5.4, 6.6, 7.5], "RPBE": [6.6, 7.6, 8.3], "range": [2.5, 2.0, 1.7], "range_without_RPBE": [1.4, 1.1, 0.9]}}, "backward": {"rev-vdW-DF2_zero_point_change_to_the_top_eV": -0.02, "rev-vdW-DF2_prefactor_over_the_top_at_300_°C_per_s": "8.9e+12", "log10_rate_constant_per_s": {"rev-vdW-DF2": [-7.3, -3.7, -1.2], "r²SCAN+rVV10": [-9.4, -5.4, -2.7], "optB88-vdW": [-6.2, -2.8, -0.4], "RPBE": [-4.4, -1.3, 0.8], "range": [5.0, 4.1, 3.5], "range_without_RPBE": [3.2, 2.6, 2.3]}}}, "in_rev-vdW-DF2": {"apart": {"Ti(CH3)2(Cp)*": "Ti to 2 Si; C to 1 Si", "Ti(CH3)(Cp)*": "Ti to 4 Si and 2 Ti; C to 1 Si", "CH3*": "C to 1 Si; H to 1 Ti"}, "along_the_path": {"before": {"eV_against_the_top_on_the_structures_mesh": -0.19, "parting_Ti1–C2_Å": 2.47, "bonded": "Ti to 2 Si; C to 1 Si"}, "top": {"eV_against_the_top_on_the_structures_mesh": 0.0, "parting_Ti1–C2_Å": 2.75, "bonded": "Ti to 3 Si and 1 Ti; C to 1 Si"}, "after": {"eV_against_the_top_on_the_structures_mesh": -0.6, "parting_Ti1–C2_Å": 3.8, "bonded": "Ti to 2 Si and 1 Ti; C to 1 Si (×2)"}}, "at_the_top": {"bonds_to_the_slab_Å": {"Ti1–Si(s)": [2.58, 2.9, 3.05], "Ti1–Ti(s)": [2.95], "C2–Si(s)": [1.94]}, "own_bonds_Å": {"Ti1–H4": 2.12, "Ti1–C6": 2.31, "Ti1–C10": 2.41, "Ti1–C12": 2.43, "C10–C12": 1.43, "Ti1–C14": 2.41, "C12–C14": 1.41, "Ti1–C16": 2.39, "C14–C16": 1.42, "Ti1–C18": 2.39, "C10–C18": 1.42, "C16–C18": 1.42}, "bader_charge_e": -0.08, "bader_charges_e": {"Ti1": 1.41, "C2": -0.67, "C6": -0.39, "C10": -0.15, "C12": -0.15, "C14": -0.11, "C16": -0.13, "C18": -0.15}, "work_function_eV": {"clean": 4.95, "with_it": 4.21}, "d_band_centre_of_the_bonded_atoms_when_clean_eV": 1.01, "largest_move_of_a_slab_atom_Å": 0.17, "wavenumbers_cm-1": "45i 38 47 85 96 114 161 193 219 239 263 268 285 300 342 374 482 578 589 616 670 701 722 796 804 818 827 828 890 898 999 1016 1053 1057 1124 1154 1248 1252 1319 1359 1364 1382 1396 1416 1422 1430 2782 2885 2953 2960 3001 3019 3119 3126 3139 3147 3159", "structure_Å": "Ti1 0.00 0.00 1.56; C2 1.31 -2.39 1.95; H3 0.80 -3.11 2.61; H4 1.28 -1.41 2.49; H5 2.39 -2.61 1.91; C6 -1.55 -1.52 2.37; H7 -1.76 -2.41 1.75; H8 -1.01 -1.88 3.27; H9 -2.52 -1.12 2.71; C10 0.99 1.96 2.55; H11 1.71 2.57 2.00; C12 -0.42 2.16 2.61; H13 -0.98 2.94 2.10; C14 -0.96 1.16 3.45; H15 -2.02 1.03 3.68; C16 0.11 0.35 3.92; H17 0.01 -0.50 4.59; C18 1.31 0.85 3.37; H19 2.31 0.45 3.53; Ti(s) 0.32 -0.36 -1.35; Si(s) 0.26 2.12 -0.40; Si(s) -2.10 -0.34 0.11; Si(s) 0.64 -2.62 0.14"}}, "run_times": ["a search for a fragment's poses with the learned potential PET-MAD (109 atoms): 1,065 s on 16 vCPUs (AMD EPYC).", "a search for a step's saddles with the learned potential PET-MAD (109 atoms): 2,423 s on 16 vCPUs (AMD EPYC).", "rev-vdW-DF2 search for a saddle and its ends in our DFT code, with the learned potential PET-MAD choosing the steps, 2 runs (109 atoms): 1,431 to 2,781 s each on 16 vCPUs (AMD EPYC, Intel Xeon).", "rev-vdW-DF2 relaxation of a slab in our DFT code (90 atoms): 52 s on 16 vCPUs (Intel Xeon).", "rev-vdW-DF2 single point on a slab in our DFT code, with a search for lower electronic states, 3 runs (90 to 109 atoms): 22 to 1,008 s each on 16 vCPUs (AMD EPYC, Intel Xeon).", "r²SCAN+rVV10 single point on a slab in our DFT code, with a search for lower electronic states, 2 runs (90 to 109 atoms): 124 to 335 s each on 16 vCPUs (AMD EPYC, Intel Xeon).", "optB88-vdW single point on a slab in our DFT code, with a search for lower electronic states, 2 runs (90 to 109 atoms): 51 to 68 s each on 16 vCPUs (AMD EPYC, Intel Xeon).", "RPBE single point on a slab in our DFT code, with a search for lower electronic states, 2 runs (90 to 109 atoms): 38 to 40 s each on 16 vCPUs (AMD EPYC).", "searches for saddles and their ends with a learned potential, and not DFT (109 atoms): 21 s on one shared H100.", "rev-vdW-DF2 force constants of an adsorbate by finite differences in our DFT code, 4 runs (109 atoms): 467 to 797 s each on 16 vCPUs (AMD EPYC)."]}